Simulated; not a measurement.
{"formula": "K3AlP2", "space_group": "P-1", "property": "point defect", "of": {"defect": "Al on P's site", "site": ["P", "2i", 0.4954, 0.828, 0.318]}, "method": {"name": "HSE06 supercell at one k-point, with the atoms held where r²SCAN+rVV10 left them after a search in PBEsol, and corrected for its size", "program": "VASP 6.6.1, with our DFT code for the band gap and the permittivities, and pydefect 0.10.1 for the correction"}, "caution": "Some of these results are doubtful; see the notes after them.", "values": {"stable_charges": null, "transition_levels": null}, "structure": {"cell": {"a": 8.789, "b": 11.744, "c": 15.141, "alpha": 72.58, "beta": 73.25, "gamma": 71.86}, "sites": [["K", "2i", 0.0134, 0.3792, 0.0851], ["K", "2i", 0.0092, 0.425, 0.6597], ["K", "2i", 0.0367, 0.0813, 0.2432], ["K", "2i", 0.1552, 0.0842, 0.807], ["K", "2i", 0.1785, 0.9197, 0.4719], ["K", "2i", 0.2809, 0.2485, 0.8818], ["K", "2i", 0.31, 0.7624, 0.1821], ["K", "2i", 0.3222, 0.398, 0.194], ["K", "2i", 0.326, 0.6217, 0.482], ["K", "2i", 0.3371, 0.573, 0.7448], ["K", "2i", 0.4642, 0.9004, 0.6504], ["K", "2i", 0.4796, 0.1075, 0.0874], ["Al", "2i", 0.0927, 0.8574, 0.9912], ["Al", "2i", 0.1399, 0.2669, 0.4462], ["Al", "2i", 0.3434, 0.6114, 0.9904], ["Al", "2i", 0.3491, 0.2213, 0.5748], ["P", "2i", 0.0126, 0.7072, 0.6568], ["P", "2i", 0.0911, 0.6615, 0.1056], ["P", "2i", 0.1363, 0.1286, 0.5918], ["P", "2i", 0.1722, 0.0128, 0.0377], ["P", "2i", 0.2805, 0.7803, 0.8576], ["P", "2i", 0.3422, 0.3688, 0.4307], ["P", "2i", 0.406, 0.4092, 0.9604], ["P", "2i", 0.4954, 0.828, 0.318]], "relaxed_in": "r²SCAN+rVV10", "starting_structure": "a measured one from the Crystallography Open Database"}, "ground_state": {"method": "r²SCAN+rVV10", "program": "our DFT code", "energy_above_hull_meV_per_atom": 0, "magnetic_order": "none"}, "notes_on_the_results": {"notes": ["Charges from +2 to −2 were calculated, in a supercell of 96 atoms whose images lie 12.3 Å apart. There, at one mean-value k-point, away from Γ, VASP relaxed 18 defect structures with PBEsol, and then, with r²SCAN+rVV10, the best at each charge that the defect held. A relaxation stops, often at its first step in the second functional, once it is predicted to gain under 4 meV more in the first or 8 meV in the second, and that gain is counted. One that runs out of steps may have up to 50 meV left. The size correction (after Kumagai and Oba) uses a static permittivity of 8.7 to 13.0 by axis. Of three sites it is on the one that is lowest at a charge of −2, by 1.33 and 1.33 eV in PBEsol. Its other charges were started only there, and on another site its levels may differ. Of the eight sites that P has, only three were calculated.", "VASP then ran HSE06 on five of the defect's structures and on the perfect cell, with the atoms held. Those are the states that were stable in r²SCAN or might become so, and the hybrid hasn't tested any other charge. The valence-band top is the perfect cell's highest level, moved by r²SCAN's step from its k-point to the true top, and the gap of 1.4 eV is HSE06's by our DFT code.", "Its levels in HSE06 aren't settled, since not every run finished soundly.", "Counting from the valence-band top, the study from r²SCAN+rVV10's energies, in the same gap, has (+1/0) at 0.09 eV; (0/−1) at 0.81 eV.", "These further numbers aren't settled. By HSE06's own states, at +1, 0, −1 and −2, (+1/0) lies 0.15 eV above the valence-band top, and (0/−1) lies 0.57 eV below the conduction-band bottom.", "The remaining notes are on the crystal's structure and ground state.", "An estimate puts this formula's other structure higher. It rests on a stored DFT result in our DFT code's r²SCAN, shifted by a fit to the scale of our DFT code's r²SCAN+rVV10. Only the shift depends on a structure that a learned potential relaxed.", "At its size, the gap in r²SCAN+rVV10 is typically 20 to 40% too narrow, by our tests, and can be under half the real one."], "on_the_method": {"known_error": "This sort of defect wasn't checked systematically, but donors' levels deeper than 0.1 eV were 0.3 eV from measured ones on average, and anion vacancies' 0.5 eV."}}, "run_times": {"this_property": ["Our DFT code, r²SCAN single point, 2 runs (48 atoms): 13 s (8 k-points) and 27 s (32 k-points) on 16 vCPUs (AMD EPYC).", "Our DFT code, r²SCAN single point with band energies, 3 runs (48 atoms): from 16 s (8 k-points, bands at 7 k-points) to 35 s (8 k-points, bands at 40 k-points) on 16 vCPUs, summing to 72 s.", "Our DFT code, HSE06 single point (48 atoms, 4 k-points): 3.8 min on 32 vCPUs (Intel Xeon).", "Our DFT code, r²SCAN DFPT Γ-point phonons, permittivity and Born charges with their ground state (48 atoms, 18 k-points, further k-points of its own for the field's response): 13 min on 16 vCPUs (Intel Xeon).", "pydefect, finite-size charge corrections, 21 runs: 2 to 3 s each on 4 vCPUs, summing to 45 s.", "Its runs, timed or not, include those on the perfect crystal, and the semilocal search for the defect's structures."]}}